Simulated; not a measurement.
{"formula": "SrBe3O4", "space_group": "P-62c", "property": "Seebeck coefficient against doping and temperature", "of": {"carriers": "holes"}, "method": {"name": "Boltzmann equation at a constant relaxation time, on HSE06's bands with spin–orbit coupling, as our own script fitted them to its levels and r²SCAN's", "program": "The DFT code and BoltzTraP2 26.3.1", "known_error": "In our only tests with gaps over 1 eV in r²SCAN, on three oxides and TiCoSb, whose gaps reach 2.2 eV, it fell short of all 14 measured coefficients, typically by a third. Our checks add no k-points between the lines that a note describes, so a value can occasionally be off by several times what they show, above all where many bands cross near an edge, as in a supercell."}, "notes": ["Each mass is that of one parabolic band with as many holes and the same conductivity or Seebeck coefficient.", "The values without an axis are for grains of all orientations side by side.", "While one sign of carrier conducts, the coefficient depends on how the relaxation time changes with energy, and not on its length. The second set of values has scattering in proportion to the density of states, which in doped crystals missed measurements by more, nearly always falling short, and sometimes had the wrong sign.", "Doping only moves the Fermi level in the static crystal's bands, which is crude at 10²¹ per cm³. Phonon drag and polarons are left out, and whether the crystal can be so doped or so heated isn't calculated.", "The remaining notes are on the crystal's structure and ground state.", "The gap in r²SCAN is typically 20 to 30% too narrow, by our tests."], "caution": "Some of these results are doubtful; see the notes after them.", "structure": {"cell": {"a": 4.587, "c": 8.917}, "sites": [["Sr", "2c", "1/3", "2/3", 0.25], ["Be", "2a", 0, 0, 0], ["Be", "4f", "1/3", "2/3", 0.5711], ["O", "2d", "2/3", "1/3", 0.25], ["O", "6g", 0.3344, 0, 0]], "relaxed_in": "r²SCAN", "starting_structure": "a measured one from the Crystallography Open Database"}, "values": {"net_doping_per_cm3": [1e+18, 1e+19, 1e+20, 1e+21], "seebeck_coefficient_microvolt_per_K": {"300 K": [637, 440, 252, 111], "600 K": [764, 566, 371, 194], "900 K": [828, 630, 432, 242]}, "seebeck_coefficient_with_scattering_by_density_of_states_microvolt_per_K": {"300 K": [548, 351, 169, 34], "600 K": [665, 467, 272, 100], "900 K": [737, 539, 342, 157]}, "seebeck_coefficient_by_axis_microvolt_per_K": {"a": {"300 K": [623, 426, 236, 85], "600 K": [732, 533, 337, 159], "900 K": [802, 603, 406, 219]}, "c": {"300 K": [646, 449, 261, 125], "600 K": [781, 583, 387, 208], "900 K": [838, 640, 442, 250]}}, "conductivity_over_relaxation_time_1e18_per_ohm_m_s": {"300 K": [0.015, 0.15, 1.4, 12], "600 K": [0.011, 0.11, 1.1, 9.8], "900 K": [0.0086, 0.086, 0.85, 7.9]}, "conductivity_over_relaxation_time_by_axis_1e18_per_ohm_m_s": {"a": {"300 K": [0.0089, 0.089, 0.86, 6.3], "600 K": [0.0056, 0.055, 0.54, 4.3], "900 K": [0.0037, 0.037, 0.36, 3.2]}, "c": {"300 K": [0.027, 0.26, 2.6, 24], "600 K": [0.022, 0.22, 2.2, 21], "900 K": [0.018, 0.18, 1.8, 17]}}, "fermi_level_below_the_valence_band_top_eV": {"300 K": [-0.12, -0.06, 0.01, 0.1], "600 K": [-0.32, -0.2, -0.08, 0.06], "900 K": [-0.55, -0.37, -0.19, 0.0]}, "conductivity_mass_in_electron_masses": {"300 K": [1.9, 1.9, 1.9, 2.3], "600 K": [2.5, 2.5, 2.6, 2.9], "900 K": [3.3, 3.3, 3.3, 3.6]}, "seebeck_mass_in_electron_masses": {"300 K": [3.0, 3.1, 3.2, 4.1], "600 K": [4.1, 4.1, 4.1, 4.5], "900 K": [4.4, 4.4, 4.5, 4.6]}, "highest_power_factor_over_relaxation_time_1e10_W_per_m_K2_s": {"300 K": 15, "600 K": 37, "900 K": 46}, "doping_at_that_power_factor_per_cm3": {"300 K": 1e+21, "600 K": 1e+21, "900 K": 1e+21}, "seebeck_coefficient_at_that_power_factor_microvolt_per_K": {"300 K": 111, "600 K": 194, "900 K": 242}, "gap_of_these_bands_eV": 5.71}, "ground_state": {"method": "r²SCAN", "program": "dft", "energy_above_hull_meV_per_atom": 0, "magnetic_order": "none"}, "notes_on_the_results": {"notes": ["The bands are r²SCAN's, corrected by a fit to HSE06's own levels at 47 k-points. Near the edges the fit misses a point that is left out of it by about 1 meV, on average.", "The bands have a gap of 5.71 eV, against a gap of 4.64 eV in r²SCAN with spin–orbit coupling.", "Within 0.3 eV of their top, the valence bands have maxima at Γ (one valley), at Γ (one valley, 0.03 eV lower) and at K (2 valleys, 0.17 eV lower). Valleys with a barrier of under 15 meV between them count as one. Where two bands cross, the interpolation can make the crossing look like a valley.", "The sums count the calculated bands' states within 1.2 eV of the band edges, with BoltzTraP2's limit on the Fermi function's argument (fd._FD_XMAX) set to 60. For the second set, our script finds the mean squared velocity at each energy in bins of 0.005 meV, on up to eight randomly shifted k-meshes.", "BoltzTraP2 interpolated the bands from 154 k-points that symmetry leaves distinct, and misses further points near the edges by about 1 meV. The crystal's lattice planes lie up to 8.9 Å apart, so each k-point near a band edge was put on a line of 20 across the zone, at right angles to those planes. As a check, the sums were repeated with lines of half as many, and with a Fourier series that is smoother from one line to the next, each time with other random shifts. That changes the given tables of Seebeck coefficients and conductivities by 3% or less, with a coefficient's size taken as at least 86 μV/K and at most 500.", "The highest power factor is sought among the dopings of 10¹⁷ to 10²¹ per cm³ that give the coefficient the carriers' own sign, and leave the Fermi level within 0.5 eV of the gap. At 300, 600 and 900 K it is still rising at one of those limits."]}, "run_times": {"this_property": ["r²SCAN+SOC single point with band energies, 3 runs (16 atoms, 75 k-points): from 7 s (bands at 8 k-points) to 15 s (bands at 37 k-points) on 16 vCPUs (AMD EPYC), summing to 35 s.", "Gaussian-process model of a hybrid's correction to the bands, 3 runs: 1 to 2 s each on 4 vCPUs (Intel Xeon), summing to 5 s.", "HSE06+SOC single point with band energies, 2 runs (16 atoms, 32 k-points, light settings): 2.5 min (bands at 17 k-points) and 3.4 min (bands at 22 k-points) on 16 vCPUs (AMD EPYC).", "r²SCAN+SOC single point with band energies (16 atoms, 75 k-points, bands at 117 k-points): 49 s on 16 vCPUs (Intel Xeon).", "BoltzTraP2, band interpolation and Boltzmann transport, 3 runs (16 atoms, 20 bands): from 24 s to 30 s (both of those: 154 irreducible k-points) on 4 vCPUs (AMD EPYC), summing to 79 s.", "BoltzTraP2, band interpolation and search for valleys (16 atoms, 20 bands, 43 irreducible k-points): 2 s on 4 vCPUs (AMD EPYC).", "Together these used 2.0 vCPU-hours."]}}